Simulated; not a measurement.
{"title": "Cl₂ breaking its Cl–Cl bond, on bare Cu(111)", "sort": "an etchant's dissociation", "process": "chemical etching, by neutral molecules or atoms in a vacuum, with no ions, light or solvent", "equation": "the surface + Cl₂(g) → 2 Cl (each on 3 Cu)", "notation": "A star marks an atom that is bound to the rest of the solid, a dot a dangling bond, and (g) one molecule or atom in the gas.", "surface": "bare Cu(111).", "molecules": ["Cl₂, chlorine"], "series": [{"series": "A molecule breaks one of its bonds on a bare surface (the surface: bare Cu(111))", "what_changes": "the etchant", "here": "Cl₂"}, {"series": "A molecule breaks one of its bonds on a bare surface (the etchant: Cl₂)", "what_changes": "the surface and its site", "here": "bare Cu(111)"}], "method": {"slab": "The slab was cut from the bulk crystal, with 4 atomic layers. The lowest 2 are held at the bulk's places. For this record DFT relaxed all but the 32 held atoms of the slab's 64 (Cu₆₄), in a periodic cell of 10.07 by 10.07 Å at 120° (0.88 nm²) that is 25 Å high.", "dft": "Plane-wave PAW DFT, with a cutoff of 510 eV (around which the plane waves fade out), a 4×4 mesh of k-points shifted from Γ by 0.5 and 0.5 of a step, Gaussian smearing of 0.2 eV and a dipole correction. Each gas is one molecule in a box, at the same cutoff. Structures were converged on r²SCAN+rVV10's own forces, to 0.03 eV/Å unless a doubt says otherwise, by our optimiser, in which a learned potential only chooses the next point. Each energy is then a single point with a search for lower electronic states, magnetic ones included. The values in rev-vdW-DF2 and RPBE are such single points on r²SCAN+rVV10's structures, and not those methods' own minima or saddles. RPBE has no dispersion term, so can put a state that dispersion binds, as it does a large adsorbed molecule, far too high.", "search": "Paths were searched with the potential PET-MAD (PET-MAD-S 1.6, learned from r²SCAN without spin), with D3(BJ) added. From 2 choices of reacting atoms it relaxed 80 poses with the bonds half made, tried to climb from 16 of them to saddles, and drove the bonds from 10 other starts, and found 10 paths, repeats included. The choices were of these sorts: with only Cl drawn to Cu; with Cl drawn to Cu and Cl to Cu. One of the lowest paths was then tried in DFT. A lower path, or another reaction altogether, may exist. Any barrier between the gas and the path's start wasn't searched for in DFT. Beside those counts, a second search from 40 new starts, with another learned potential, offered DFT no further path. The lowest product was sought from poses of the whole gas, and then by 410 relaxations in another learned potential, with the fragments set down at random sites or as in like cases' products. DFT relaxed 4 of the forms that those searches gave. The times that are listed leave out those searches' runs on the potentials.", "zero_point_terms": "They are harmonic, from the vibrations of 3 atoms at and around the reacting bonds, with all the others held."}, "known_errors": ["This sort of step hasn't been checked against measurements. Where 17 saddles from the same search were set against experiments, mostly for small molecules on silicon and metals, r²SCAN+rVV10's energy from the gas was off by 0.38 eV on average (70% of their mean size), and too low in 16. In a related check of 14 measured bonds of H, O, Cl and I atoms to metals, r²SCAN+rVV10 overbound by a mean 12% (28% in the four with a halogen), where RPBE erred by 5%.", "In a random 44 steps with a whole barrier, a harder search from another seed moved that by a mean 0.04 eV (3%), and lowered no highest saddle by over 0.05 eV, but in two it found only a barrier 0.3 or 0.5 eV (5 or 48%) higher. Of eight with a partial or stray path, it lowered one by 1.05 eV (75% of those barriers' mean). Of 11 with no barrier, it gave a saddle in one. ", "Energies are electronic ones, extrapolated to no smearing, with no zero-point, thermal or entropy terms and no spin–orbit coupling. They hold for this slab and coverage, and the slab's size wasn't varied for this case."], "reacting_bonds": {"mechanism_searched": "One Cl–Cl bond parts. The halves were drawn towards open atoms of the surface, but are free to end anywhere, or to part further.", "site_and_mechanism": "with only Cl drawn to Cu", "bonds_to_break": ["Cl65–Cl66"], "pairs_that_the_search_drew_together": ["Cu49–Cl65"]}, "outcome": "No barrier was found along this path. DFT followed it downhill to the reacted state. It starts 0.25 eV below the reactants apart, with the gas's nearest atom 3.7 Å from one of the surface's.", "values": [{"quantity": "barrier from the path's start to its end", "definition": "No saddle was found, in r²SCAN+rVV10. The other methods didn't test that.", "eV": {"r²SCAN+rVV10": 0.0}}, {"quantity": "reaction energy", "definition": "The energy of the path's end less that of the reactants apart. It's negative where the step releases energy. The product is the minimum in which this path ends, and may not be the lowest.", "eV": {"r²SCAN+rVV10": -4.6, "rev-vdW-DF2": -3.84, "RPBE": -2.94}, "agreement": "The slab's 2 methods with dispersion agree on the sign, and span 0.76 eV, or 17% of r²SCAN+rVV10's value. RPBE, without dispersion, has the same sign as r²SCAN+rVV10.", "zero_point_term_to_add_eV": {"r²SCAN+rVV10": 0.02}}], "notes": ["A separate search over sites and conformers found no product of this equation alone that lies more than 0.05 eV below this path's."], "states": {"about": "All of these are r²SCAN+rVV10's, unless a key names another method. An atom's number is its place in the cell, and a bonded neighbour is any atom within about 1.3 times the sum of the covalent radii, which at a saddle can be a mere contact. Energies count from the surface before the step, with any arriving gas far away. Where a molecule has no bound empty level, its LUMO is a state of its box. A d band's centre is taken from 10 eV below the Fermi level to 5 eV above. The dipole is the whole cell's, and is positive where its positive end is on top.", "in_order": [{"state": "the surface before the step", "is": "a minimum", "bonded_neighbours_Å": {"Cu49": "9 Cu at 2.50 to 2.52"}, "bader_charges_e": {"Cu49": -0.03}, "work_function_eV": 4.93, "d_band_centres_from_the_fermi_level_eV": {"Cu49": -2.64}, "dipole_e_Å": 0.0}, {"state": "the arriving gas", "is": "a molecule of Cl₂", "lengths_Å": {"Cl65–Cl66": 1.99}, "bonded_neighbours_Å": {"Cl65": "Cl66 1.99", "Cl66": "Cl65 1.99"}, "bader_charges_e": {"Cl65": 0.0, "Cl66": 0.0}, "homo_lumo_gap_eV": {"r²SCAN+rVV10": 3.47}}, {"state": "the path's start", "is": "no minimum, but the point from which DFT's free relaxation began, as the potential's search placed it", "energy_eV": -0.25, "lengths_Å": {"Cl65–Cl66": 2.03, "Cu49–Cl65": 3.69}}, {"state": "the path's end", "is": "a minimum", "energy_eV": -4.6, "lengths_Å": {"Cl65–Cl66": 3.83, "Cu49–Cl65": 2.36}, "bonded_neighbours_Å": {"Cu49": "Cl65 2.36, 9 Cu at 2.48 to 2.61", "Cl65": "Cu49 2.36, Cu54 2.36, Cu53 2.37", "Cl66": "Cu61 2.35, Cu50 2.35, Cu62 2.36"}, "bader_charges_e": {"Cu49": 0.15, "Cl65": -0.54, "Cl66": -0.54, "sum over the atoms from the gas": -1.08}, "work_function_eV": 5.08, "dipole_e_Å": -0.06, "other_bonds_since_the_reactants": "Cu50–Cl66, Cu53–Cl65, Cu54–Cl65, Cu61–Cl66 and Cu62–Cl66 formed"}]}, "structures": {"about": "Positions in Å of the reacting groups and the atoms that hold them, with the vacuum along +z. The minima and saddles are r²SCAN+rVV10's. The slab is periodic in its plane, so two bonded atoms may be printed a cell apart.", "the path's start": "Cu49 -0.01 5.82 12.17; Cu50 -1.27 8.00 12.15; Cu53 2.50 5.82 12.15; Cu54 1.25 8.00 12.14; Cu61 -2.53 5.82 12.15; Cu62 -3.79 8.00 12.14; Cl65 0.54 6.48 15.76; Cl66 0.47 6.33 17.78", "the path's end": "Cu49 -0.01 5.77 12.16; Cu50 -1.25 8.05 12.16; Cu53 2.55 5.79 12.18; Cu54 1.27 8.04 12.18; Cu61 -2.53 5.76 12.18; Cu62 -3.83 8.02 12.18; Cl65 1.24 6.54 14.00; Cl66 -2.52 7.27 13.99"}, "run_times": ["search for the step's paths with the learned potential PET-MAD and D3(BJ) (66 atoms): 235 s on 16 vCPUs (Intel Xeon).", "starts for a second search with the learned potential PET-MAD and D3(BJ) (66 atoms): 166 s on 8 vCPUs (Intel Xeon).", "searches for saddles and their ends with a learned potential, and not DFT (66 atoms): 13 s on one shared H100.", "r²SCAN+rVV10 relaxation, with the learned potential PET-MAD choosing the steps, 5 runs (64 to 66 atoms): 75 to 255 s each on 16 vCPUs (AMD EPYC, AMD EPYC 9755, Intel Xeon 6975P-C).", "r²SCAN+rVV10 single point, with a search for lower electronic states, 7 runs (64 to 66 atoms): 476 to 1,292 s each on 16 vCPUs (AMD EPYC, AMD EPYC 9755, Intel Xeon Platinum 8488C).", "r²SCAN+rVV10 relaxation of a molecule in the DFT code, with the learned potential PET-MAD choosing the steps (2 atoms): 10 s on 8 vCPUs (AMD EPYC).", "r²SCAN+rVV10 single point of a molecule in the DFT code, with a search for lower electronic states (2 atoms): 13 s on 8 vCPUs (AMD EPYC).", "r²SCAN+rVV10 search for saddles and their ends in the DFT code, with the learned potential PET-MAD choosing the steps (66 atoms): 1,095 s on 16 vCPUs (AMD EPYC).", "rev-vdW-DF2 single point of a molecule in the DFT code, with a search for lower electronic states (2 atoms): 9 s on 8 vCPUs (AMD EPYC).", "RPBE single point of a molecule in the DFT code, with a search for lower electronic states (2 atoms): 5 s on 8 vCPUs (AMD EPYC).", "rev-vdW-DF2 single point, with a search for lower electronic states, 2 runs (64 to 66 atoms): 332 to 344 s each on 16 vCPUs (AMD EPYC).", "RPBE single point, with a search for lower electronic states, 2 runs (64 to 66 atoms): 217 to 446 s each on 16 vCPUs (AMD EPYC).", "r²SCAN+rVV10 force constants by finite differences in the DFT code, 2 runs (64 to 66 atoms): 253 to 682 s each on 16 vCPUs (AMD EPYC).", "r²SCAN+rVV10 force constants by finite differences in the DFT code (2 atoms): 23 s on 8 vCPUs (AMD EPYC)."]}